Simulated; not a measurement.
{"formula": "CaSnF6", "space_group": "Fm-3m", "property": "refractive index and optical absorption", "method": {"name": "r²SCAN by independent particles, moved to HSE06's gap, without excitons, local fields, phonons or spin–orbit coupling", "program": "dft", "known_error": "In our tests on 54 crystals with direct gaps over 1.2 eV, it missed the refractive index measured below the gap by 3% on average, while Abbe numbers were about a quarter too high, and absorption near the edge was often only half the measured."}, "notes": ["The onsets rest on HSE06's gap, which is too narrow in such halides, and leave out excitons, which lower a real edge and so take back part of that error. In our tests on five, that gap lay from 1.5 eV under the measured edge of absorption to 0.3 above it.", "The remaining notes are on the crystal's structure and ground state.", "The gap of a halide in r²SCAN is typically 25 to 35% too narrow, by our tests."], "structure": {"cell": {"a": 8.427}, "sites": [["Ca", "4a", 0, 0, 0], ["Sn", "4b", 0.5, 0.5, 0.5], ["F", "24e", 0.2664, 0, 0]], "relaxed_in": "r²SCAN", "starting_structure": "a calculated one from the Materials Project"}, "values": {"refractive_index_at_long_wavelengths": 1.35, "electronic_permittivity": 1.81, "refractive_index_at_589_nm": 1.35, "abbe_number": 92, "onset_of_direct_absorption_at_1_per_μm_eV": 8.69, "onset_above_band_gap_eV": 0.6, "onset_of_direct_absorption_at_10_per_μm_eV": 8.91, "direct_absorption_at_589_nm_per_μm": 0, "efficiency_of_an_ideal_solar_cell_0.5_μm_thick_by_direct_absorption_percent": 0.0}, "ground_state": {"method": "r²SCAN", "program": "dft", "energy_above_hull_meV_per_atom": 0, "magnetic_order": "none"}, "notes_on_the_results": {"notes": ["Every transition is moved up by 1.43 eV, which makes the least direct gap 8.10 eV, as in HSE06. That is also its band gap.", "The transition across r²SCAN's least direct gap, at Γ, is forbidden or nearly so: its Kane energy 2|p|²/m is under 0.01 eV. The first transition at that point whose mean Kane energy is 1 eV or more lies 0.60 eV higher.", "Direct absorption that is under 1 per μm, but can still matter in a thick piece, begins at the least direct gap of 8.10 eV.", "Up to 15 eV, the mean ε₂, smoothed, has 5 peaks, of which the lowest in energy and the most prominent are 1.6 at 9.6 eV, 2.0 at 11.7 eV, 1.7 at 12.6 eV and 1.8 at 14.6 eV."]}, "run_times": {"this_property": ["HSE06 single point (8 atoms, 4×4×4 k-mesh): 6 s on 16 vCPUs (AMD EPYC).", "r²SCAN single point with independent-particle optics, 2 runs (8 atoms, 5×5×5 k-mesh): 3 s (1 k-point for the optics, 27 empty bands) and 12 s (40 empty bands) on 4 vCPUs (AMD EPYC).", "Together these used 2.6 vCPU-minutes."]}}